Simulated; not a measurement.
{"material": "amorphous Sr₀.₈Al₀.₂O₁.₁ on GaN", "family": "amorphous insulators on GaN and silicon carbide", "design": {"channel": "GaN", "host": "Sr", "guest": "Al", "share": 0.2, "nitrogen": 0}, "what": "one cell of amorphous Sr₀.₈Al₀.₂O₁.₁", "formula": "Al10Sr40O55", "method": "Quenched from the melt with the learned potential PET-MAD, which also gave the vibrations, and relaxed with its cell in r²SCAN (our DFT code). The gap with vibrations is from one snapshot, so its difference from the gap at rest is noisy. A gap is at Γ. It passes over one filled level for every 20 anions, and up to as many empty ones that are spread over fewer than ten atoms. Our DFT code is version 0.2.0, and VASP is version 6.6.1, in our patched build r10. PET-MAD gives forces in two ways, as the gradient of its energy and by a quicker direct prediction, which needn't agree with it. This cell was quenched with the gradient, and the glasses in the method's own check against measurements with the direct forces. The optical permittivity is from r²SCAN in VASP.", "check_against_measurements": {"summary": "Barriers for holes were compared with 18 photoemission values from three groups, mostly of simple oxides on GaN. A change of insulator within one group's values was 0.63 eV off, against 1.03 eV for predicting no change, but among the metal oxides alone it was hardly better than predicting no change. Barriers for electrons failed the same check (1.6 eV off, no better than no change), and oxynitrides, the interface's own dipole and the other properties are unchecked.", "properties": {"barrier for holes": {"bar": "missed, with an error in a change of 0.63 eV, where 0.5 was allowed and predicting no change gives 1.03", "least_change_taken_as_resolved": "0.65 eV"}}, "failed": {"barrier for electrons": "an error in a change of 1.63 eV, against a bar of 0.50 and 1.60 for predicting no change"}}, "known_limit": "Against 12 measured cases on GaN and SiC, ten of this method's conduction edges were within about 0.8 eV, as often high as low. MgO's was about 3 eV too low, and that of an oxide of Al and Ti 1.5 eV too high. So a change in the barrier for electrons between insulators was no better than predicting none.", "caveats": ["By our own rule, a cell is partly crystallised if its cations' strongest Bragg peak is over half a perfect crystal's. Glassy ones have 0.15 to 0.4 of it, and some lie between.", "The hybrid's gaps of these glasses can miss those of real films by about 2 eV either way. Silica's is 9.9 eV against a measured 8.9 (Afanas'ev and Stesmans, 2000), and MgO's barriers on GaN are 2.3 eV for holes and 0.1 for electrons, against a measured 1.2 and 2.8 (Supardan and colleagues, 2019)."], "quench_ps": 13.8, "partly_crystallised": false, "density_g_cm3": 4.159, "optical_permittivity_zz": 3.132, "gap_ev": {"r2scan": 3.161, "hse06": 4.101, "dielectric_dependent_pbe0": 5.43, "dielectric_dependent_pbe0_with_vibrations": 5.254}, "cations": {"Al": {"anions_around": 4.0, "median_bond_angstrom": 1.767}, "Sr": {"anions_around": 5.475, "median_bond_angstrom": 2.53}}, "largest_force_left_ev_angstrom": 0.03, "structure_from_learned_potential": {"lattice_angstrom": [[12.33, 0.0, 0.0], [0.0, 12.33, 0.0], [0.0, 0.0, 12.33]], "sites_fractional": [["Sr", 0.3081, 0.5242, 0.6778], ["O", 0.3972, 0.4312, 0.5129], ["Sr", 0.7401, 0.2911, 0.556], ["Sr", 0.0588, 0.6919, 0.6932], ["Al", 0.9295, 0.2639, 0.8289], ["Sr", 0.4439, 0.1245, 0.4832], ["O", 0.1025, 0.5385, 0.2791], ["Sr", 0.0119, 0.6834, 0.1683], ["Sr", 0.1318, 0.1544, 0.249], ["Sr", 0.2217, 0.3307, 0.4783], ["Sr", 0.9477, 0.4618, 0.3633], ["Sr", 0.7396, 0.1127, 0.8426], ["O", 0.8909, 0.5848, 0.7659], ["O", 0.5847, 0.7693, 0.1681], ["O", 0.7837, 0.9123, 0.8825], ["O", 0.8362, 0.2513, 0.7198], ["O", 0.0342, 0.8032, 0.3348], ["Sr", 0.7967, 0.693, 0.9295], ["O", 0.114, 0.8224, 0.8222], ["O", 0.1316, 0.0511, 0.7458], ["Sr", 0.7348, 0.7357, 0.2899], ["Sr", 0.2118, 0.9078, 0.1211], ["O", 0.8088, 0.1534, 0.4431], ["Al", 0.6574, 0.877, 0.8266], ["Al", 0.2623, 0.0991, 0.6991], ["Sr", 0.9218, 0.2112, 0.0716], ["Sr", 0.781, 0.669, 0.5998], ["O", 0.8073, 0.4722, 0.5149], ["O", 0.3067, 0.192, 0.7959], ["O", 0.275, 0.0096, 0.2827], ["O", 0.7719, 0.5267, 0.2893], ["O", 0.9023, 0.5837, 0.0464], ["Sr", 0.0146, 0.1515, 0.6297], ["O", 0.1625, 0.5574, 0.8145], ["Al", 0.1951, 0.9341, 0.8024], ["O", 0.9294, 0.2506, 0.266], ["Sr", 0.2201, 0.3682, 0.8609], ["Sr", 0.4649, 0.6306, 0.4819], ["Al", 0.709, 0.5133, 0.4177], ["Sr", 0.9672, 0.9291, 0.9506], ["O", 0.9414, 0.1319, 0.8852], ["O", 0.0488, 0.0466, 0.1035], ["Al", 0.5273, 0.3937, 0.5572], ["Al", 0.9379, 0.1966, 0.3984], ["O", 0.5205, 0.9455, 0.4811], ["Sr", 0.5309, 0.6209, 0.8033], ["O", 0.3821, 0.4794, 0.1712], ["O", 0.349, 0.7303, 0.3647], ["Sr", 0.1392, 0.1393, 0.9308], ["O", 0.408, 0.8837, 0.096], ["O", 0.1598, 0.5, 0.5558], ["O", 0.878, 0.8371, 0.1045], ["O", 0.5809, 0.463, 0.6706], ["Sr", 0.4563, 0.8856, 0.3023], ["Sr", 0.9291, 0.952, 0.2593], ["Sr", 0.4826, 0.2824, 0.7814], ["O", 0.6569, 0.7656, 0.7381], ["O", 0.6661, 0.5479, 0.9426], ["Sr", 0.4326, 0.0013, 0.9154], ["Sr", 0.3374, 0.661, 0.1832], ["Sr", 0.2034, 0.4145, 0.1746], ["O", 0.5199, 0.1689, 0.3167], ["O", 0.3176, 0.9637, 0.7241], ["O", 0.7269, 0.1378, 0.0592], ["Sr", 0.0033, 0.4974, 0.9162], ["Sr", 0.7044, 0.9341, 0.0864], ["O", 0.13, 0.3086, 0.028], ["Sr", 0.2507, 0.6986, 0.9134], ["Sr", 0.1747, 0.9586, 0.4513], ["O", 0.4344, 0.671, 0.9966], ["O", 0.5428, 0.2546, 0.5905], ["Sr", 0.985, 0.4522, 0.6245], ["O", 0.7297, 0.9702, 0.2773], ["Al", 0.9719, 0.7813, 0.4642], ["Al", 0.5032, 0.7841, 0.0507], ["O", 0.9697, 0.6426, 0.5058], ["Sr", 0.1654, 0.6473, 0.4239], ["O", 0.1791, 0.7194, 0.0854], ["Sr", 0.7163, 0.9736, 0.4688], ["O", 0.4068, 0.6863, 0.6612], ["O", 0.9967, 0.2957, 0.4872], ["O", 0.2355, 0.9688, 0.9354], ["Sr", 0.7028, 0.1719, 0.2637], ["O", 0.2495, 0.1378, 0.5638], ["O", 0.0286, 0.0845, 0.4021], ["Sr", 0.3919, 0.139, 0.1871], ["O", 0.6099, 0.3279, 0.131], ["O", 0.072, 0.8328, 0.5536], ["O", 0.5894, 0.9913, 0.7745], ["O", 0.6346, 0.2789, 0.8975], ["Sr", 0.7627, 0.4635, 0.0972], ["O", 0.8769, 0.3486, 0.9313], ["O", 0.2774, 0.2786, 0.294], ["Al", 0.613, 0.2257, 0.0291], ["O", 0.0496, 0.3085, 0.7665], ["O", 0.4917, 0.1502, 0.0206], ["Sr", 0.4745, 0.3657, 0.2948], ["O", 0.8359, 0.8241, 0.4619], ["O", 0.3972, 0.4461, 0.8463], ["O", 0.6069, 0.4143, 0.436], ["Sr", 0.493, 0.4724, 0.0153], ["O", 0.5787, 0.8438, 0.9443], ["Sr", 0.7345, 0.4278, 0.8068], ["Sr", 0.478, 0.869, 0.6505], ["O", 0.6545, 0.6428, 0.4462]]}, "structure_after_r2scan": {"lattice_angstrom": [[12.448, 0.097, -0.014], [0.097, 12.309, 0.079], [-0.014, 0.079, 12.128]], "sites_fractional": [["Sr", 0.3121, 0.5221, 0.6841], ["O", 0.3975, 0.4306, 0.5138], ["Sr", 0.7402, 0.2921, 0.5518], ["Sr", 0.0632, 0.6892, 0.6946], ["Al", 0.9286, 0.2632, 0.8286], ["Sr", 0.4439, 0.1288, 0.4871], ["O", 0.099, 0.531, 0.2853], ["Sr", 0.0159, 0.6814, 0.1708], ["Sr", 0.1329, 0.1602, 0.2402], ["Sr", 0.2205, 0.3322, 0.4791], ["Sr", 0.9415, 0.4539, 0.3555], ["Sr", 0.738, 0.1154, 0.8394], ["O", 0.8929, 0.5852, 0.7671], ["O", 0.5823, 0.7706, 0.1673], ["O", 0.7825, 0.9134, 0.8777], ["O", 0.8376, 0.2547, 0.7171], ["O", 0.0438, 0.8043, 0.335], ["Sr", 0.7988, 0.6934, 0.9338], ["O", 0.1134, 0.8198, 0.8264], ["O", 0.1288, 0.0489, 0.7424], ["Sr", 0.736, 0.7366, 0.2847], ["Sr", 0.2109, 0.9049, 0.1237], ["O", 0.8116, 0.1473, 0.4472], ["Al", 0.6573, 0.8811, 0.8204], ["Al", 0.2581, 0.0969, 0.6974], ["Sr", 0.9146, 0.2024, 0.0725], ["Sr", 0.7864, 0.6726, 0.5976], ["O", 0.8077, 0.4743, 0.5153], ["O", 0.3029, 0.1866, 0.7969], ["O", 0.2765, 0.0148, 0.2759], ["O", 0.7684, 0.5282, 0.2874], ["O", 0.9052, 0.5796, 0.0513], ["Sr", 0.0059, 0.1448, 0.6269], ["O", 0.1653, 0.5533, 0.8246], ["Al", 0.1925, 0.931, 0.8018], ["O", 0.9152, 0.2558, 0.2643], ["Sr", 0.2215, 0.3624, 0.8691], ["Sr", 0.4685, 0.6334, 0.4877], ["Al", 0.7077, 0.5173, 0.4186], ["Sr", 0.9649, 0.9267, 0.9486], ["O", 0.9383, 0.1288, 0.8828], ["O", 0.042, 0.041, 0.1047], ["Al", 0.5273, 0.3966, 0.5613], ["Al", 0.9357, 0.1948, 0.3953], ["O", 0.5188, 0.9484, 0.4793], ["Sr", 0.5358, 0.6294, 0.8043], ["O", 0.3874, 0.4823, 0.1729], ["O", 0.3498, 0.7355, 0.3693], ["Sr", 0.1334, 0.136, 0.9297], ["O", 0.4073, 0.8835, 0.0893], ["O", 0.1613, 0.5004, 0.5646], ["O", 0.8739, 0.8314, 0.1053], ["O", 0.5773, 0.4735, 0.6704], ["Sr", 0.455, 0.8927, 0.3004], ["Sr", 0.9272, 0.9494, 0.2633], ["Sr", 0.48, 0.2711, 0.7896], ["O", 0.656, 0.7722, 0.7286], ["O", 0.6703, 0.5495, 0.9432], ["Sr", 0.4272, 0.0019, 0.9129], ["Sr", 0.3529, 0.6658, 0.1856], ["Sr", 0.2089, 0.4231, 0.1729], ["O", 0.5169, 0.1676, 0.3154], ["O", 0.3141, 0.9605, 0.7236], ["O", 0.7239, 0.135, 0.0571], ["Sr", 0.0012, 0.4948, 0.9146], ["Sr", 0.7026, 0.9333, 0.0837], ["O", 0.1409, 0.2922, 0.0448], ["Sr", 0.2538, 0.6971, 0.9156], ["Sr", 0.1773, 0.9582, 0.449], ["O", 0.4394, 0.6713, 0.9929], ["O", 0.5465, 0.2576, 0.5953], ["Sr", 0.9849, 0.4514, 0.6222], ["O", 0.7272, 0.971, 0.275], ["Al", 0.9772, 0.7846, 0.4647], ["Al", 0.5046, 0.7855, 0.046], ["O", 0.9737, 0.6464, 0.5091], ["Sr", 0.167, 0.6436, 0.4239], ["O", 0.1871, 0.7119, 0.094], ["Sr", 0.714, 0.9711, 0.4689], ["O", 0.4032, 0.6887, 0.6679], ["O", 0.9937, 0.2932, 0.4848], ["O", 0.2317, 0.9676, 0.9361], ["Sr", 0.6986, 0.1705, 0.2641], ["O", 0.2508, 0.1371, 0.5596], ["O", 0.0289, 0.0848, 0.3938], ["Sr", 0.3887, 0.1486, 0.1813], ["O", 0.6086, 0.3254, 0.132], ["O", 0.0697, 0.8394, 0.5584], ["O", 0.5875, 0.9978, 0.7712], ["O", 0.6383, 0.284, 0.8958], ["Sr", 0.7656, 0.4575, 0.0975], ["O", 0.8773, 0.3463, 0.9335], ["O", 0.2787, 0.2828, 0.2939], ["Al", 0.6126, 0.2265, 0.0268], ["O", 0.05, 0.3069, 0.7728], ["O", 0.4908, 0.1563, 0.0101], ["Sr", 0.4742, 0.3663, 0.3004], ["O", 0.8421, 0.8278, 0.453], ["O", 0.3956, 0.4361, 0.8512], ["O", 0.6069, 0.4192, 0.4383], ["Sr", 0.4978, 0.4716, 0.0149], ["O", 0.5804, 0.8423, 0.9383], ["Sr", 0.7331, 0.4299, 0.8028], ["Sr", 0.4745, 0.8706, 0.6497], ["O", 0.6558, 0.6482, 0.4464]]}, "run_times": ["r²SCAN and HSE06 on the channel's crystal in our DFT code (4 atoms): 11 s on 16 vCPUs (Intel Xeon).", "melt and quench of the insulator on the channel with PET-MAD, 10 runs (282 atoms): 695 to 1,873 s each on 16 vCPUs (AMD EPYC, Intel Xeon).", "r²SCAN relaxation of the stack in our DFT code, 10 runs (372 atoms): 544 to 1,100 s each on 16 vCPUs (AMD EPYC, Intel Xeon).", "melt, quench and vibrations of the glass with PET-MAD, on its energy's gradient, 6 runs (105 atoms): 1,636 to 2,085 s each on 4 vCPUs (Intel Xeon).", "r²SCAN relaxation of the glass in our DFT code, 6 runs (105 atoms): 107 to 632 s each on 16 vCPUs (AMD EPYC, Intel Xeon).", "levels of the glass in our DFT code, once with HSE06 and twice with dielectric-dependent PBE0, 6 runs (105 atoms): 233 to 702 s each on 16 vCPUs (AMD EPYC, Intel Xeon)."]}